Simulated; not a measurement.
{"conductor": "Pd2Si (Fe2P type)", "space_group": "P-62m (189)", "shape": "a free-standing (11-20) film whose faces are the two unlike sides of one cut, with the upper ending in Pd that, as cut, lies 0.44 Å above the next layer, of Pd", "atoms_in_the_bare_cut's_repeat": "Pd6Si3", "nominal_thickness_nm_at_r²SCAN's_lattice": 0.32, "series": ["The (11-20) films of Pd2Si (Fe2P type) whose faces are the two unlike sides of one cut, with the upper ending in Pd that, as cut, lies 0.44 Å above the next layer, of Pd"], "about": "The ballistic conductance counts the channels that are open along the current, with the atoms at rest. It's the most that this perfect periodic structure could pass, with ideal contacts, and isn't a resistivity: a real line conducts far less once it's longer than a mean free path, and roughness can scatter its surface's states most.", "method": "Plane-wave PAW DFT in VASP, in r²SCAN, PBEsol, RPBE and PBEsol+SOC, at 450 eV, with the datasets Si and Pd, about 15 Å of vacuum and no dipole correction. The structure is r²SCAN's, and in PBEsol and RPBE it's scaled evenly to that method's own bulk volume, without being relaxed again. PBEsol+SOC adds spin–orbit coupling to PBEsol's converged potential, without further self-consistency. The self-consistent run, which gives the work function, has a Gaussian smearing of 0.06 eV, and k-points that span 60 Å or more. In its fixed potential we took the bands and their slopes at 396 k-points in r²SCAN, on a mesh that is 3 times as fine near the Fermi level. Our own script then continued each level linearly across its cell of that mesh, found the chemical potential at 300 K, and averaged the number of open channels over the electrons' energies. The bulk's values are calculated likewise, along the same direction. The nominal thickness is that of a layer that holds the conductor's atoms at the bulk's mean volume for an atom. The excess energy is at 0 K, over as much of the bulk crystal as its atoms make. 1 fΩ m² is 10⁻¹⁵ Ω m², and one quantum is 77.5 µS.", "structure_found_by": "It's a flat cut through the crystal. It keeps r²SCAN's bulk lattice along its plane, in the shortest repeat. PBEsol relaxed all its atoms, both as cut and from a shaken start with no symmetry. The shaken one ended no lower, to within 5 meV, so r²SCAN then relaxed the other. Longer repeats and other packings weren't searched, so it needn't be the lowest form, and a real film might reconstruct or break up. r²SCAN's relaxation has 0.1 eV of smearing, and k-points that span 40 Å or more. With those it also tried a start with parallel moments and one with mixed signs. No moment of 0.1 μB stayed that lowers the cell by 3 meV, so the final runs start with no spin.", "tests": "Our sums gave free electrons' exact conductance within 1% in one, two and three dimensions, but they can miscount at a node or a small gap, usually upwards, unless the mesh there is very fine. Several metals' bulk conductances are within about 1% of those that a second code, our DFT code, gave by another method, and CoSi's and CuAl2's within 3%. A finer mesh moved most tested bulks' by at most about 1%. In seven films, of Cu, Ru, Mo, NiAl, MoP, CoSi and NbAs, a cutoff of 600 eV, 5 Å more vacuum, denser k-points or a finer mesh for the bands moved r²SCAN's conductance by at most 1.1%, its excess energy by 0.4% and its work function by 0.03 eV (0.7%). ", "lab_check": "The conductance hasn't been checked against measurements. The work functions missed our check, on 24 clean faces of ten elements, in films of 1.5 nm or more, against Derry, Kern and Worth's recommended values (as arXiv:1902.07811 quotes them). On average r²SCAN's were 0.28 eV (5.9%) off, PBEsol's 0.20 eV (4.2%) and RPBE's 0.41 eV (8.7%), mostly too low, where our mark was 5%. Their changes between faces were 38 to 43% off, against a mark of 35%, though about 89% had the right sign.", "results": {"r²SCAN": {"ballistic_conductance_along": {"[0001]": {"in_quanta_of_2e2_over_h_per_nm_of_width": 1.79, "per_area_of_the_cross_section_per_fOhm_m2": 0.429, "the_bulk's_per_fOhm_m2": 0.469, "over_the_bulk's": 0.914, "quanta_with_the_chemical_potential_shifted_by_eV": {"-0.2": 2.65, "-0.1": 2.42, "+0.1": 1.4, "+0.2": 1.83}, "conductivity_over_the_bulk's_if_all_states_had_one_lifetime": 0.474}, "[1-100]": {"in_quanta_of_2e2_over_h_per_nm_of_width": 1.77, "per_area_of_the_cross_section_per_fOhm_m2": 0.422, "the_bulk's_per_fOhm_m2": 0.351, "over_the_bulk's": 1.2, "quanta_with_the_chemical_potential_shifted_by_eV": {"-0.2": 1.52, "-0.1": 1.22, "+0.1": 1.97, "+0.2": 2.35}, "conductivity_over_the_bulk's_if_all_states_had_one_lifetime": 0.595}}, "density_of_states_at_the_chemical_potential_per_eV_and_atom_of_the_conductor": 0.441, "the_bulk's_density_of_states": 0.192, "mean_of_the_two_faces'_work_functions_eV": 4.7, "excess_energy_eV_per_atom": 0.853, "excess_energy_per_nominal_surface_J_m2": 1.56}, "PBEsol": {"lengths_scaled_by": 0.9935, "ballistic_conductance_along": {"[0001]": {"in_quanta_of_2e2_over_h_per_nm_of_width": 2.01, "per_area_of_the_cross_section_per_fOhm_m2": 0.483, "the_bulk's_per_fOhm_m2": 0.478, "over_the_bulk's": 1.01, "quanta_with_the_chemical_potential_shifted_by_eV": {"-0.2": 2.56, "-0.1": 2.45, "+0.1": 1.56, "+0.2": 2.15}, "conductivity_over_the_bulk's_if_all_states_had_one_lifetime": 0.553}, "[1-100]": {"in_quanta_of_2e2_over_h_per_nm_of_width": 1.95, "per_area_of_the_cross_section_per_fOhm_m2": 0.469, "the_bulk's_per_fOhm_m2": 0.345, "over_the_bulk's": 1.36, "quanta_with_the_chemical_potential_shifted_by_eV": {"-0.2": 1.54, "-0.1": 1.35, "+0.1": 2.12, "+0.2": 2.48}, "conductivity_over_the_bulk's_if_all_states_had_one_lifetime": 0.721}}, "density_of_states_at_the_chemical_potential_per_eV_and_atom_of_the_conductor": 0.474, "the_bulk's_density_of_states": 0.198, "mean_of_the_two_faces'_work_functions_eV": 4.79, "excess_energy_eV_per_atom": 0.935, "excess_energy_per_nominal_surface_J_m2": 1.74}, "RPBE": {"lengths_scaled_by": 1.0131, "ballistic_conductance_along": {"[0001]": {"in_quanta_of_2e2_over_h_per_nm_of_width": 2.03, "per_area_of_the_cross_section_per_fOhm_m2": 0.479, "the_bulk's_per_fOhm_m2": 0.475, "over_the_bulk's": 1.01, "quanta_with_the_chemical_potential_shifted_by_eV": {"-0.2": 2.68, "-0.1": 2.52, "+0.1": 1.55, "+0.2": 2.0}, "conductivity_over_the_bulk's_if_all_states_had_one_lifetime": 0.547}, "[1-100]": {"in_quanta_of_2e2_over_h_per_nm_of_width": 1.86, "per_area_of_the_cross_section_per_fOhm_m2": 0.44, "the_bulk's_per_fOhm_m2": 0.355, "over_the_bulk's": 1.24, "quanta_with_the_chemical_potential_shifted_by_eV": {"-0.2": 1.57, "-0.1": 1.35, "+0.1": 2.05, "+0.2": 2.34}, "conductivity_over_the_bulk's_if_all_states_had_one_lifetime": 0.648}}, "density_of_states_at_the_chemical_potential_per_eV_and_atom_of_the_conductor": 0.505, "the_bulk's_density_of_states": 0.212, "mean_of_the_two_faces'_work_functions_eV": 4.53, "excess_energy_eV_per_atom": 0.664, "excess_energy_per_nominal_surface_J_m2": 1.19}, "PBEsol+SOC": {"lengths_scaled_by": 0.9935, "ballistic_conductance_along": {"[0001]": {"in_quanta_of_2e2_over_h_per_nm_of_width": 1.97, "per_area_of_the_cross_section_per_fOhm_m2": 0.475, "the_bulk's_per_fOhm_m2": 0.475, "over_the_bulk's": 1.0, "quanta_with_the_chemical_potential_shifted_by_eV": {"-0.2": 2.51, "-0.1": 2.4, "+0.1": 1.59, "+0.2": 2.11}, "conductivity_over_the_bulk's_if_all_states_had_one_lifetime": 0.549}, "[1-100]": {"in_quanta_of_2e2_over_h_per_nm_of_width": 1.94, "per_area_of_the_cross_section_per_fOhm_m2": 0.466, "the_bulk's_per_fOhm_m2": 0.342, "over_the_bulk's": 1.36, "quanta_with_the_chemical_potential_shifted_by_eV": {"-0.2": 1.5, "-0.1": 1.33, "+0.1": 2.1, "+0.2": 2.42}, "conductivity_over_the_bulk's_if_all_states_had_one_lifetime": 0.718}}, "density_of_states_at_the_chemical_potential_per_eV_and_atom_of_the_conductor": 0.478, "the_bulk's_density_of_states": 0.199}}, "agreement_on_the_conductance_per_area": {"[0001]": {"range_across_methods_as_percent_of_their_mean": 12, "it_is": "within 3% of the bulk's in at least one method"}, "[1-100]": {"range_across_methods_as_percent_of_their_mean": 10, "it_is": "above the bulk's in every method"}}, "inside_the_film": {"about": "In r²SCAN. The shares of the conductance along [0001] weigh each state by its projections on the atoms' spheres, which favour d orbitals.", "layers": 5, "spacings_of_the_top_layers_in_the_bulk_and_here_A": [[0.44, 0.555], [0.585, 0.656], [0.69, 0.057]], "percent_of_the_conductance_by_layer_from_the_top": [["Pd", 10.4], ["Pd2", 28.7], ["Pd", 22.5], ["Si3", 18.7], ["Pd2", 19.7]]}, "structure_in_r²SCAN": {"repeat_A": [[3.5042, 0.0, 0.0], [0.0, 11.2221, 0.0]], "currents'_directions": {"[0001]": [1.0, 0.0, 0.0], "[1-100]": [0.0, 1.0, 0.0]}, "atoms_A": [["Pd", 0.0, 1.477, 7.56], ["Pd", 0.0, 9.746, 7.56], ["Si", 1.752, 0.0, 8.326], ["Si", 0.0, 7.315, 8.846], ["Si", 0.0, 3.907, 8.846], ["Pd", 1.752, 5.611, 8.73], ["Pd", 1.752, 8.705, 9.386], ["Pd", 1.752, 2.517, 9.386], ["Pd", 0.0, 0.0, 9.941]]}, "run_times": ["r²SCAN relaxation of a bulk crystal, in VASP, 2 runs (9 atoms): 97 to 179 s each on 16 vCPUs (AMD EPYC, Intel Xeon).", "r²SCAN bands of a bulk crystal, in VASP (9 atoms): 724 s on 32 vCPUs (AMD EPYC).", "PBEsol relaxation of a bulk crystal, in VASP, 2 runs (9 atoms): 49 to 246 s each on 16 vCPUs (AMD EPYC).", "PBEsol bands of a bulk crystal, in VASP (9 atoms): 239 s on 32 vCPUs (AMD EPYC).", "RPBE relaxation of a bulk crystal, in VASP, 2 runs (9 atoms): 89 to 162 s each on 16 vCPUs (AMD EPYC).", "RPBE bands of a bulk crystal, in VASP (9 atoms): 246 s on 32 vCPUs (AMD EPYC).", "PBEsol bands with spin–orbit coupling of a bulk crystal, in VASP (9 atoms): 772 s on 32 vCPUs (AMD EPYC).", "PBEsol relaxation of a film, in VASP, 2 runs (9 atoms): 254 to 488 s each on 16 vCPUs (Intel Xeon).", "r²SCAN relaxation of a film, in VASP (9 atoms): 764 s on 16 vCPUs (AMD EPYC).", "r²SCAN single point of a film, in VASP, 2 runs (9 atoms): 306 to 395 s each on 16 vCPUs (AMD EPYC).", "r²SCAN bands of a film, in VASP (9 atoms): 3,465 s on 16 vCPUs (Intel Xeon).", "r²SCAN single point of a bulk crystal, in VASP (9 atoms): 418 s on 16 vCPUs (Intel Xeon).", "PBEsol bands of a film, in VASP (9 atoms): 2,782 s on 16 vCPUs (Intel Xeon).", "PBEsol single point of a bulk crystal, in VASP (9 atoms): 165 s on 16 vCPUs (AMD EPYC).", "RPBE bands of a film, in VASP (9 atoms): 2,173 s on 16 vCPUs (AMD EPYC).", "RPBE single point of a bulk crystal, in VASP (9 atoms): 224 s on 16 vCPUs (AMD EPYC).", "PBEsol bands with spin–orbit coupling of a film, in VASP (9 atoms): 12,847 s on 16 vCPUs (AMD EPYC)."]}